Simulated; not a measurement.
{"formula": "Li2SnF6", "space_group": "P-31m", "property": "electric field gradients and quadrupole couplings", "method": {"name": "r²SCAN", "program": "dft", "known_error": "In our tests on 74 crystals, 83 quadrupole couplings of various elements lay typically 10% from the measured ones, and within 25% four times in five, though small ones can be far off."}, "notes": ["The gradients are for atoms at rest. Vzz is the tensor's principal value of largest size. A coupling is the size of eQVzz/h, for the isotope's tabulated quadrupole moment Q (Stone, IAEA, INDC(NDS)-0833, 2021).", "Spin–orbit coupling is left out, which can move the gradients at and beside Sn. In our tests it moved some heavy elements' by next to nothing, and Bi's in Bi₂Se₃ by over half.", "The remaining notes are on the crystal's structure and ground state.", "The gap of a halide in r²SCAN is typically 25 to 35% too narrow, by our tests."], "caution": "The crystal's structure or ground state is in some doubt; see the notes after the results.", "structure": {"cell": {"a": 4.924, "c": 4.554}, "sites": [["Li", "2c", "1/3", "2/3", 0], ["Sn", "1b", 0, 0, 0.5], ["F", "6k", 0.3269, 0, 0.2466]], "relaxed_in": "r²SCAN", "starting_structure": "a calculated one from the Materials Project"}, "values": {"sites": {"Li": {"Vzz_1e21_V_per_m2": -0.039, "asymmetry": 0.0, "Vzz_axis": "along c", "isotope": "7Li", "quadrupole_coupling_size_MHz": 0.037, "highest_NQR_line_MHz": 0.019}, "Sn": {"Vzz_1e21_V_per_m2": -1.32, "asymmetry": 0.0}, "F": {"Vzz_1e21_V_per_m2": 12.2, "asymmetry": 0.21}}}, "ground_state": {"method": "r²SCAN", "program": "dft", "energy_above_hull_meV_per_atom": 0, "magnetic_order": "none"}, "notes_on_the_results": {"notes": ["The remaining notes are on the crystal's structure and ground state.", "Learned potentials relaxed some other structures of this formula and put them higher, and DFT didn't calculate them, so one may still be lower."]}, "run_times": {"this_property": ["r²SCAN single point with electric field gradients (9 atoms, 8×8×8 k-mesh): 10 s on 4 vCPUs (Intel Xeon)."]}}